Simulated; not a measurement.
{"formula": "Mg3Ni9GeC2", "space_group": "P-3m1", "property": "optical response and colour of a metal", "method": {"name": "r²SCAN", "program": "dft", "known_error": "In our tests on 21 metals, its reflectance near 633 nm missed the measured one by 4 percentage points in the median, but by 19 to 28 in copper, TiN and AuAl₂, and in an earlier test by 38 in VN."}, "notes": ["The spectrum is that of independent particles, without local fields or spin–orbit coupling. The free electrons' damping isn't calculated, but taken as 0.1 eV. The transitions between bands are smeared by 0.1 eV, and their lifetimes, which would smooth peaks and dips, are left out.", "A reflectance is a flat surface's at normal incidence, and the colour is that of its mirror reflection in daylight. They and ε are means over polarisations. The film is free-standing and has that mean ε, and the sunlight is AM1.5G. The sphere is far smaller than the wavelength, and a value for a range is a mean over photon energy.", "The lowest plasmon is taken as the first energy at which ε₁ rises through zero with an ε₂ under 2, or under 5 if that zero is sharp. The strongest peak of energy loss can lie far higher. Over 8 eV ε₁ often grazes zero, so the plasmon can be many eV wide, and another zero could have counted. Its energy hasn't been tested against measurement."], "values": {"unscreened_plasma_energy_of_free_electrons_eV": 2.74, "least_unscreened_plasma_energy_over_polarisations_eV": 2.6, "polarisation_of_plasmon_and_onset": "none, as they are those of the mean ε", "lowest_plasmon_eV": 16.43, "interband_onset_eV": null, "reflectance_percent": {"450 nm": 43, "550 nm": 55, "633 nm": 60, "650 nm": 60}, "permittivity_at_633_nm": {"ε1": -7.5, "ε2": 16}, "interband_ε2": {"0.5 eV": 69, "0.75 eV": 47, "1 eV": 47, "1.25 eV": 42, "1.5 eV": 25, "2 eV": 15, "3 eV": 8.1, "5 eV": 5.6}, "plasmonic_quality_−ε1/ε2_at_633_nm": 0.48, "colour_CIELAB": {"L*": 79, "a*": 0, "b*": 13, "C*": 13}, "sunlight_absorbed_by_an_opaque_piece_percent": 40, "daylight_through_a_10_nm_film_percent": 35, "width_of_hyperbolic_range_eV": 0.0, "absorption_of_a_small_sphere_in_water_um2_per_um3": {"400 to 700 nm": 24, "700 to 1350 nm": 5.1}, "mean_interband_ε2_from_800_to_2500_nm": 45}, "structure": {"cell": {"a": 5.133, "c": 8.017}, "sites": [["Mg", "1a", 0, 0, 0], ["Mg", "2d", "1/3", "2/3", 0.3982], ["Ni", "3e", 0.5, 0, 0], ["Ni", "6i", 0.1633, 0.8367, 0.7275], ["Ge", "1b", 0, 0, 0.5], ["C", "2d", "1/3", "2/3", 0.8556]], "relaxed_in": "r²SCAN", "starting_structure": "a calculated one from the Alexandria database"}, "ground_state": {"method": "r²SCAN", "program": "dft", "energy_above_hull_meV_per_atom": 81, "magnetic_order": "none"}, "notes_on_the_results": {"notes": ["The free electrons' plasma energy is 2.74 eV (2.8 across c and 2.6 along c). The mean ε₁ first rises through zero at 0.77 eV, but with an ε₂ of 48 that is too damped to count as a plasmon. The lowest zero that is sharp, or has little loss, is the plasmon at 16.43 eV.", "The mean ε₂ of the transitions between bands is already over 1 at 0.3 eV, the lowest energy that is looked at, so no onset is given. A clear window, in which it stays under 1 just above the plasmon, is looked for only where the plasmon lies under 5 eV.", "At 633 nm, by axis, ε is −4.8 + 14i across c and −13 + 19i along c. Depending on the polarisation, it reflects 56% across c and 68% along c, a contrast of 12 points.", "The absorption of a small sphere of it in water has no strong, clear peak between 0.5 and 5 eV, but rises to 76 μm² per μm³ by 5 eV. The sphere's plasmon needs ε₁ near −3.5 and a small ε₂.", "From 3.61 eV to 5.68 eV, ε₁ is negative for one polarisation and positive for another, and that is the widest of several such stretches. But to count as hyperbolic it has to be larger in size than ε₂ in both, and no such range is 0.05 eV wide. Within that stretch it comes nearest at 3.92 eV, where ε is 1.1 + 7.3i across c and −1.2 + 8.6i along c."]}, "run_times": {"this_property": ["r²SCAN single point with independent-particle optics (15 atoms, 450 k-points, 213 bands, k·p interpolation between the k-points): 4.4 min on 4 vCPUs (Intel Xeon)."]}}